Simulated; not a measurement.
{"formula": "CsCaScF6", "space_group": "Imma", "property": "Bader charges", "method": {"name": "r²SCAN, with Bader's analysis of the density", "program": "our DFT code", "known_error": "In our tests on over 100 crystals, our DFT code's and VASP's mean charges of an element differed by 0.01 e in the median, and by about 0.3 e at most, in perchlorates, where our DFT code's match a calculation with all the electrons."}, "notes": ["Sites are numbered by element in the order of the structure's list, and are given only where an element's atoms differ by 0.05 e or more.", "A Bader charge is not an oxidation state: in a salt it's usually smaller, and in an alloy it also counts how the atoms share the space.", "Our own script averages the atoms' charges, and gives any maximum of the density on a bond between two like atoms of a non-metal or metalloid to those atoms.", "The remaining notes are on the crystal's structure and ground state.", "The gap of a halide in r²SCAN is typically 25 to 35% too narrow, by our tests."], "values": {"mean_charges_e": {"Cs": 0.95, "Ca": 1.68, "Sc": 2.25, "F": -0.81}, "charges_of_unlike_sites_e": {"F1": -0.79, "F2": -0.85, "F3": -0.81}, "mean_basin_volumes_Å3": {"Cs": 42.8, "Ca": 11.7, "Sc": 8.0, "F": 17.9}}, "structure": {"cell": {"a": 7.881, "b": 7.888, "c": 11.052}, "sites": [["Cs", "4e", 0, 0.25, 0.6315], ["Ca", "4a", 0, 0, 0], ["Sc", "4c", 0.25, 0.25, 0.25], ["F", "4e", 0, 0.25, 0.2924], ["F", "4e", 0, 0.25, 0.9085], ["F", "16j", 0.2147, 0.0695, 0.1256]], "relaxed_in": "r²SCAN", "starting_structure": "a calculated one from the Alexandria database"}, "ground_state": {"method": "r²SCAN", "program": "our DFT code", "energy_above_hull_meV_per_atom": 36, "magnetic_order": "none"}, "run_times": {"this_property": ["Our DFT code, r²SCAN single point with Bader charges (18 atoms, 5×5×5 k-mesh): 36 s on 4 vCPUs (Intel Xeon)."]}}